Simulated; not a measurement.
{"formula": "ScW4Mo5", "space_group": "P4/mmm", "property": "electric field gradients and quadrupole couplings", "method": {"name": "r²SCAN", "program": "dft", "known_error": "In our tests on 74 crystals, 83 quadrupole couplings of various elements lay typically 10% from the measured ones, and within 25% four times in five, though small ones can be far off."}, "notes": ["The gradients are for atoms at rest. Vzz is the tensor's principal value of largest size. A coupling is the size of eQVzz/h, for the isotope's tabulated quadrupole moment Q (Stone, IAEA, INDC(NDS)-0833, 2021). A site's number counts its element's sites in the structure's order.", "Spin–orbit coupling is left out, which can move the gradients at and beside W. In our tests it moved some heavy elements' by next to nothing, and Bi's in Bi₂Se₃ by over half.", "We haven't compared a gradient at W1 and W2 with measurement, so the known error doesn't cover it."], "caution": "Some of these results are doubtful; see the notes after them.", "values": {"sites": {"Sc": {"Vzz_1e21_V_per_m2": -0.02}, "W1": {"Vzz_1e21_V_per_m2": -1.47, "asymmetry": 0.0}, "W2": {"Vzz_1e21_V_per_m2": 1.68, "asymmetry": 0.0}, "Mo1": {"Vzz_1e21_V_per_m2": null}, "Mo2": {"Vzz_1e21_V_per_m2": 3.39, "asymmetry": 0.0, "isotope": "95Mo", "quadrupole_coupling_size_MHz": 1.8, "highest_NQR_line_MHz": 0.541}, "Mo3": {"Vzz_1e21_V_per_m2": -1.37, "asymmetry": 0.0, "isotope": "95Mo", "quadrupole_coupling_size_MHz": 0.727, "highest_NQR_line_MHz": 0.218}}}, "structure": {"cell": {"a": 3.17, "c": 16.129}, "sites": [["Sc", "1a", 0, 0, 0], ["W", "2g", 0, 0, 0.2048], ["W", "2g", 0, 0, 0.4019], ["Mo", "1d", 0.5, 0.5, 0.5], ["Mo", "2h", 0.5, 0.5, 0.1142], ["Mo", "2h", 0.5, 0.5, 0.3058]], "relaxed_in": "r²SCAN", "starting_structure": "a calculated one from the Alexandria database"}, "ground_state": {"method": "r²SCAN", "program": "dft", "energy_above_hull_meV_per_atom": 42, "magnetic_order": "none"}, "notes_on_the_results": {"notes": ["In 10²¹ V/m², Vzz comes out as −0.24 (asymmetry 0.00) at Mo1. That isn't given as a value, since it changes much with the k-points.", "At Sc, a coarser mesh of k-points changes the gradient by 42%.", "At W1, W2, Mo2 and Mo3, a coarser mesh of k-points may change the gradient by up to a quarter, or by 0.04 × 10²¹ V/m² where it is small.", "At Sc the asymmetry comes out as 0.00, with Vzz along c, and 45Sc's coupling and highest NQR line as 0.131 and 0.028 MHz. Only Vzz is given as a value, and it shows only that the gradient is near zero, since in a metal so small a one may be mostly the k-mesh's noise."]}, "run_times": {"this_property": ["r²SCAN single point with electric field gradients (10 atoms, 2,592 k-points): 16 s on 16 vCPUs (AMD EPYC).", "r²SCAN single point with electric field gradients (10 atoms, 1,176 k-points): 32 s on 4 vCPUs (AMD EPYC).", "Together these used 6.4 vCPU-minutes."]}}